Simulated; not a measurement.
{"formula": "Ca2Ni2Si", "space_group": "C2/c", "property": "optical response and colour of a metal", "method": {"name": "r²SCAN", "program": "dft", "known_error": "In our tests on 21 metals, its reflectance near 633 nm missed the measured one by 4 percentage points in the median, but by 19 to 28 in copper, TiN and AuAl₂, and in an earlier test by 38 in VN."}, "notes": ["The spectrum is that of independent particles, without local fields or spin–orbit coupling. The free electrons' damping isn't calculated, but taken as 0.1 eV. The transitions between bands are smeared by 0.1 eV, and their lifetimes, which would smooth peaks and dips, are left out.", "A reflectance is a flat surface's at normal incidence, and the colour is that of its mirror reflection in daylight. They and ε are means over polarisations. The film is free-standing and has that mean ε, and the sunlight is AM1.5G. The sphere is far smaller than the wavelength, and a value for a range is a mean over photon energy.", "The lowest plasmon is taken as the first energy at which ε₁ rises through zero with an ε₂ under 2, or under 5 if that zero is sharp. The strongest peak of energy loss can lie far higher. Over 8 eV ε₁ often grazes zero, so the plasmon can be many eV wide, and another zero could have counted. Its energy hasn't been tested against measurement."], "structure": {"cell": {"a": 9.156, "b": 5.54, "c": 7.461, "beta": 100.94}, "sites": [["Ca", "8f", 0.1538, 0.1181, 0.1535], ["Ni", "8f", 0.1177, 0.3741, 0.5038], ["Si", "4e", 0, 0.5938, 0.25]], "relaxed_in": "r²SCAN", "starting_structure": "a calculated one from the Alexandria database"}, "values": {"unscreened_plasma_energy_of_free_electrons_eV": 3.4, "least_unscreened_plasma_energy_over_polarisations_eV": 1.66, "polarisation_of_plasmon_and_onset": "in the direction in which the crystal conducts best", "lowest_plasmon_eV": 12.82, "interband_onset_eV": null, "reflectance_percent": {"450 nm": 49, "550 nm": 54, "633 nm": 58, "650 nm": 59}, "permittivity_at_633_nm": {"ε1": -3.6, "ε2": 16}, "interband_ε2": {"0.5 eV": 40, "0.75 eV": 30, "1 eV": 22, "1.25 eV": 20, "1.5 eV": 22, "2 eV": 15, "3 eV": 8.4, "5 eV": 5.0}, "plasmonic_quality_−ε1/ε2_at_633_nm": 0.23, "colour_CIELAB": {"L*": 79, "a*": 1, "b*": 6, "C*": 6}, "sunlight_absorbed_by_an_opaque_piece_percent": 43, "daylight_through_a_10_nm_film_percent": 32, "width_of_hyperbolic_range_eV": 0.18, "absorption_of_a_small_sphere_in_water_um2_per_um3": {"400 to 700 nm": 23, "700 to 1350 nm": 4.3}, "mean_interband_ε2_from_800_to_2500_nm": 25}, "ground_state": {"method": "r²SCAN", "program": "dft", "energy_above_hull_meV_per_atom": 19, "magnetic_order": "none"}, "notes_on_the_results": {"notes": ["The free electrons' plasma energy is 3.40 eV (5.4 along c, 1.7 along b and 1.7 perpendicular to the bc plane). The plasmon is given for light polarised in the direction in which the crystal conducts best. That polarisation's ε₁ first rises through zero at 6.26 eV, but with an ε₂ of 3.1 that is too damped to count as a plasmon. With such a loss a zero counts only if its width is under a fifth of its energy, and this one's width is 3.56 eV. The lowest zero that is sharp, or has little loss, is the plasmon at 12.82 eV.", "For light polarised in the direction in which the crystal conducts best, the ε₂ of the transitions between bands is already over 1 at 0.3 eV, the lowest energy that is looked at, so no onset is given. A clear window, in which it stays under 1 just above the plasmon, is looked for only where the plasmon lies under 5 eV.", "At 633 nm, by axis, ε is −12 + 11i at 18° from c, −2.1 + 20i at 29° from a and 2.9 + 16i along b. Depending on the polarisation, the reflectance runs from 47 to 69%, a contrast of 22 points.", "The absorption of a small sphere of it in water has no strong, clear peak between 0.5 and 5 eV, but rises to 79 μm² per μm³ by 5 eV. The sphere's plasmon needs ε₁ near −3.5 and a small ε₂.", "From 0.42 eV to 0.60 eV the crystal is hyperbolic: ε₁ is negative for one polarisation and positive for another, and in both larger in size than ε₂. The loss matters least at 0.52 eV, where ε is −121 + 88i along c and 26 + 22i perpendicular to the bc plane. Its lower end is set by the positive ε₁, and just beyond it ε is 21 + 21i perpendicular to the bc plane. Its upper end is set by the positive ε₁, and just beyond it ε is 26 + 27i perpendicular to the bc plane."]}, "run_times": {"this_property": ["r²SCAN single point with independent-particle optics (10 atoms, 320 k-points, 80-point k-mesh for the optics, 156 bands, k·p interpolation between the k-points): 3.3 min on 4 vCPUs (AMD EPYC)."]}}